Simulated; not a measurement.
{"subject": "Segregation of B to the coincidence interface of Cu(111) with Al-terminated α-Al2O3(0001)", "series": ["Guests at the coincidence interface of Cu(111) with Al-terminated α-Al2O3(0001), in which the guest changes", "B at the interfaces of Cu (fcc), in which the other material or the faces that meet changes"], "method": "Plane-wave PAW r²SCAN, at a cutoff of 540 eV, with no spin–orbit coupling, zero-point energy or entropy. The periodic cell has 175 sites and one guest for every 0.72 nm² of the interface, 9.1 Å from its images. Its size is fixed, and its second interface, whose atoms are held, is 15.0 Å away across the Cu. The learned potential PET-MAD proposed forms at the interface from 64 starts. r²SCAN relaxed 9 of those forms, mostly the likeliest to be lowest. The perfect crystal, in a cell of 108 sites, was searched likewise. The starts had the guest both on sites and in holes, and an atom that it replaces goes to the perfect crystal. A guest beside a vacancy wasn't tried, and a large one may lie lower there. Nor was it tried on the sites of the Al2O3 or inside that, where it may lie lower. Relaxations ran to 0.015 eV/Å, looser than the program's default, on 6 k-points with a Gaussian smearing of 0.25 eV. Each energy is a single point on 33 k-points, at a smearing of 0.15 eV, with a search for lower electronic states, extrapolated to no smearing. In those the program solves a few k-points and interpolates to the rest, which isn't its default, and the search's trials take a coarser mesh. The other cells' meshes are about as dense. The other methods are such single points on r²SCAN's lowest structures, scaled to their own volume of Cu: PBEsol (510 eV, lengths × 0.9964) and RPBE (510 eV, lengths × 1.0269). Neighbours are an element's atoms up to 1.25 times as far as its nearest. A segregation energy is a form's energy less that of the guest's lowest form in the perfect crystal, so a negative one means that the interface binds it. Whether the guest would dissolve or precipitate isn't tested.", "known_errors": "In our tests on 6 cases at interfaces, twice the area moved the lowest segregation energy by 0.04 eV on average (8% of the mean size, and at most 0.11 eV), and the change in the work of separation by 0.07 eV on average (8% of the mean size, and at most 0.18 eV). Harder searches on other potentials found a form over 0.05 eV lower, in the bulk or at the interface, in none of 20 random cases, and on the faces in 4 of 20. None of those tests had a compound wire or SiO2. ", "lab_check": "Too few measurements could be compared to pass or fail our segregation energies at interfaces. Against the only one, a loosely measured enthalpy at Al's interface with Al₂O₃, r²SCAN bound the guest too weakly, by 57% of the measured size.", "clean_interface": {"method": "r²SCAN", "surface_cells_of_wire_and_partner": [13, 4], "angle_between_their_shortest_lattice_vectors_deg": 13.9, "wire_strain_percent": 0, "partner_principal_strains_percent": [-4.2, -4.2], "wire_thickness_A": 15.0, "partner_thickness_A": 10.1, "wire_atoms_in_a_full_layer": 13, "wire_atoms_added_at_the_interface": 4, "wires_outer_layers": [{"atoms": 4, "spacing_from_the_partners_first_layer_A": 0.79}, {"atoms": 13, "spacing_from_the_partners_first_layer_A": 2.64}], "pairs_across_the_interface": {"Cu-Al": {"shortest_A": 2.63, "within_3.04_A": {"pairs_per_nm2": 30.6, "mean_A": 2.77}}, "Cu-O": {"shortest_A": 2.0, "within_2.38_A": {"pairs_per_nm2": 16.7, "mean_A": 2.08}}}, "work_of_separation_J_m2": 1.68, "parted_face": "The faces keep the interface's own arrangement or number of atoms, so they aren't both perfect.", "work_of_adhesion_against_a_perfect_face_J_m2": 1.05, "work_of_parting_one_layer_within_the_wire_J_m2": 2.94, "found_by": "learned potentials' searches over translations and the number of the wire's atoms, with the lowest forms relaxed in r²SCAN. The orientation and termination were chosen, and the interface was kept sharp.", "works_between_the_materials": "They're of this form in a slab with the oxide's far face bare, since a second interface raises them."}, "doubts": ["Some of these results are doubtful; see the notes after them."], "in_the_perfect_crystal": [{"form": "interstitial", "r²SCAN": {"nearest_site_of_the_clean_cell_A": 1.79, "guest_to_neighbours_A": {"Cu": [1.94, 1.94, 1.94, 1.94, 1.94, 1.94]}, "guest_Voronoi_volume_A3": 7.3, "largest_move_of_the_host_A": 0.15, "guest_Bader_charge_e": -0.24}}, {"form": "in place of Cu", "r²SCAN": {"site_without_the_guest": {"neighbours": "12 Cu at a mean 2.53 Å", "Voronoi_volume_A3": 11.4}, "guest_to_neighbours_A": {"Cu": [2.45, 2.45, 2.45, 2.45, 2.45, 2.46, 2.47, 2.47, 2.47, 2.47, 2.48, 2.49]}, "guest_Voronoi_volume_A3": 10.6, "largest_move_of_the_host_A": 0.07, "guest_Bader_charge_e": -0.37, "above_the_lowest_eV": 0.14}}], "at_the_interface": [{"form": "in place of Cu, 1.6 Å from the plane, towards the Al2O3 (the tightest site)", "such_places_per_nm2": 1.39, "note": "The guest or the wire has displaced an atom of the other material, so the interface is no longer sharp.", "r²SCAN": {"site_without_the_guest": {"neighbours": "3 O at a mean 2.07 Å, 3 Cu at a mean 2.39 Å and 4 Al at a mean 2.75 Å", "Voronoi_volume_A3": 11.4}, "guest_off_that_site_A": 1.22, "guest_to_neighbours_A": {"O": [1.36, 1.36, 1.36]}, "guest_Voronoi_volume_A3": 7.4, "largest_move_of_the_host_A": 1.79, "guest_Bader_charge_e": 2.43, "segregation_energy_eV": -4.97}}, {"form": "in place of Cu, 1.0 Å from the plane, towards the Al2O3", "such_places_per_nm2": 4.17, "r²SCAN": {"site_without_the_guest": {"neighbours": "3 O at a mean 2.09 Å, 3 Cu at a mean 2.42 Å and 4 Al at a mean 2.76 Å", "Voronoi_volume_A3": 11.8}, "guest_off_that_site_A": 0.77, "guest_to_neighbours_A": {"O": [1.48, 1.49, 1.5]}, "guest_Voronoi_volume_A3": 7.6, "largest_move_of_the_host_A": 0.71, "guest_Bader_charge_e": 1.75}}, {"form": "interstitial, on the plane", "such_places_per_nm2": 4.17, "r²SCAN": {"nearest_site_of_the_clean_cell_A": 1.78, "guest_to_neighbours_A": {"O": [1.38]}, "guest_Voronoi_volume_A3": 8.9, "largest_move_of_the_host_A": 0.55, "guest_Bader_charge_e": 0.65, "segregation_energy_eV": -0.95}}, {"form": "in place of Cu, 1.7 Å from the plane", "such_places_per_nm2": 4.17, "r²SCAN": {"site_without_the_guest": {"neighbours": "10 Cu at a mean 2.48 Å", "Voronoi_volume_A3": 11.8}, "guest_off_that_site_A": 0.4, "guest_to_neighbours_A": {"Cu": [1.98, 2.11, 2.15, 2.19, 2.31, 2.4]}, "guest_Voronoi_volume_A3": 9.4, "largest_move_of_the_host_A": 0.66, "guest_Bader_charge_e": -0.31, "segregation_energy_eV": -0.92}}, {"form": "near a site of Cu, whose atom it has pushed into a hole, on the plane", "such_places_per_nm2": 4.17, "r²SCAN": {"site_without_the_guest": {"neighbours": "3 O at a mean 2.09 Å, 3 Cu at a mean 2.42 Å and 4 Al at a mean 2.76 Å", "Voronoi_volume_A3": 11.8}, "guest_off_that_site_A": 1.34, "guest_to_neighbours_A": {"O": [1.35]}, "guest_Voronoi_volume_A3": 10.0, "largest_move_of_the_host_but_for_the_pushed_atom_A": 0.54, "guest_Bader_charge_e": 0.75, "segregation_energy_eV": -0.83}}, {"form": "off its site, 2.1 Å from the plane, with one Cu site (the tightest) left empty 2.7 Å away", "such_places_per_nm2": 1.39, "r²SCAN": {"site_without_the_guest": {"neighbours": "3 O at a mean 2.07 Å, 3 Cu at a mean 2.39 Å and 4 Al at a mean 2.75 Å", "Voronoi_volume_A3": 11.4}, "guest_off_that_site_A": 2.73, "guest_to_neighbours_A": {"Cu": [1.94, 2.06, 2.09, 2.19, 2.19, 2.19, 2.28]}, "guest_Voronoi_volume_A3": 8.7, "largest_move_of_the_host_A": 1.37, "guest_Bader_charge_e": -0.3, "segregation_energy_eV": -0.81}}, {"form": "interstitial, 0.5 Å from the plane, towards the Al2O3", "such_places_per_nm2": 4.17, "r²SCAN": {"nearest_site_of_the_clean_cell_A": 1.75, "guest_to_neighbours_A": {"O": [1.42, 1.45]}, "guest_Voronoi_volume_A3": 7.9, "largest_move_of_the_host_A": 0.66, "guest_Bader_charge_e": 1.31, "segregation_energy_eV": -0.79}}, {"form": "in place of Cu, 2.1 Å from the plane (the roomiest site)", "such_places_per_nm2": 1.39, "r²SCAN": {"site_without_the_guest": {"neighbours": "9 Cu at a mean 2.55 Å", "Voronoi_volume_A3": 14.7}, "guest_off_that_site_A": 0.61, "guest_to_neighbours_A": {"Cu": [2.14, 2.14, 2.14, 2.14, 2.14, 2.14]}, "guest_Voronoi_volume_A3": 11.3, "largest_move_of_the_host_A": 0.44, "guest_Bader_charge_e": -0.26, "segregation_energy_eV": -0.09}}], "cohesion": {"method": "The cell is parted between its two materials by 13 Å of vacuum, with a dipole correction, and relaxed. The change in the work of separation is the guest's energy on the faces less that in its lowest form at the interface (Rice and Wang's measure), so a positive one strengthens it and a negative one embrittles it. This is ideal brittle parting, with no plasticity, and it matters only as far as the guest gathers there. r²SCAN relaxed 8 of the potential's forms on the faces. The two materials stay joined at the cell's second interface.", "lab_check": "This sort missed its lab check, of the sign of a guest's effect on adhesion. With the guest in the lowest form that counted on either face, r²SCAN (in some cases r²SCAN+rVV10) had the right sign in 12 of 13 cases where it lowers a measured adhesion, and in 6 of 11 where it raises one (3 of 11 before we found values on oxides' faces unsound, and stopped counting them). With the guest kept on the wire's face those were 9 of 13 and 9 of 11. Most of the measurements are loose, and a bare face can be far more reactive than a real one.", "doubts": ["Some of these results are doubtful; see the notes after them."], "with_the_guest_on_the_face_of_the_wire": {"form": "in place of Cu, 0.4 Å beneath the outermost plane of the face of Cu, which is only of adatoms, though open to the vacuum", "r²SCAN": {"site_without_the_guest": {"neighbours": "6 Cu at a mean 2.44 Å"}, "guest_off_that_site_A": 0.49, "guest_to_neighbours_A": {"Cu": [1.97, 1.99, 2.0, 2.08, 2.11, 2.12]}, "largest_move_of_the_host_A": 1.18, "guest_Bader_charge_e": -0.25, "change_in_work_function_eV": -0.02, "segregation_energy_eV": -1.35}, "at_this_coverage": {"r²SCAN": {"J_m2": 0.25, "percent_of_the_clean_work": 14.8}}}, "with_the_guest_on_the_face_of_the_other_material": "No value is given. In this cell a guest there can trade electrons with the wire, through the second interface, which it couldn't once they were parted. ", "notes_on_the_results": {"doubts": ["Relaxed again without the guest, the host of the form on the Cu ends in another form, 0.31 eV below the clean parted cell in r²SCAN. The guest's energies there count from that host. If it takes that form only once the guest has gone, they're too high by as much.", "So its faces are metastable, and the value of a guest that disturbs them is unsure by up to about 0.6 eV."]}}, "structure": {"about": "The lowest form at the interface, relaxed in r²SCAN, in Å, from the guest outwards. The interface is normal to z.", "cell": [[8.849, 2.19, 0.0], [-6.321, 6.569, 0.0], [0.0, 0.0, 25.072]], "atoms": "B 0.00 0.00 0.00; O 1.31 0.31 0.62; O -0.36 -1.29 0.65; O -0.90 0.96 0.71; Cu -0.39 0.19 -2.12; Al 0.01 0.00 2.32; Al -2.54 0.72 -0.06; Al 1.93 1.88 -0.09; Al 0.68 -2.62 -0.07; Al -1.89 -1.82 1.70; Al 2.55 -0.74 1.68; Al -0.60 2.57 1.72; O -2.99 -0.75 0.78; O 0.86 2.96 0.79; O 2.17 -2.23 0.77; Cu 2.11 0.29 -2.43; Cu 0.87 -1.95 -2.48; O 1.19 -1.09 2.97; O -1.51 -0.47 2.99; O 0.39 1.56 2.98; Cu 0.85 2.47 -2.45; Cu -1.70 -1.99 -2.46; Cu -1.72 2.36 -2.50; Cu -2.98 0.20 -2.48; O 3.99 -0.27 0.72; O -1.72 3.60 0.77; O -2.24 -3.30 0.77; O -3.54 1.89 0.78; O -0.88 -2.81 2.93; O -1.97 2.19 2.94; O 2.91 0.63 2.92; Cu 1.12 4.31 -0.74; Cu -3.12 3.26 -0.73; Cu -4.44 -0.94 -0.74; Cu 0.77 0.98 -4.49; Cu 3.38 -1.93 -2.62; Cu -0.47 -1.20 -4.52; Al -2.53 0.74 3.91; Al 0.66 -2.58 3.90; Al 1.95 1.84 3.90; O -3.26 -2.16 2.96; Cu -0.37 -4.07 -2.72; O -0.21 3.92 2.97; O 3.53 -1.75 2.96; Cu -1.71 0.96 -4.55; Al -3.14 3.28 2.04; Al -1.24 -4.37 2.03; Al -4.41 -1.09 2.03; O -4.06 0.43 2.97; Al -1.88 -1.83 4.35; Al -0.60 2.57 4.35; Al 2.57 -0.74 4.34; Cu 2.06 -1.18 -4.59; Al 5.06 -1.45 0.00; Cu 4.64 0.15 -2.72; O -1.11 1.05 5.17; O 1.51 0.45 5.17; O -0.31 -1.52 5.18; O -5.43 -0.04 0.79; Al -5.04 1.47 1.71; Cu -4.24 2.42 -2.62; Cu -0.46 3.15 -4.57; Cu -2.97 -1.20 -4.63; Cu 3.30 0.97 -4.63; Cu 0.83 -3.37 -4.68; Cu 2.06 3.17 -4.64; O -2.91 -0.63 5.20; Cu -1.76 -3.37 -4.63; O 0.95 2.86 5.19; O 2.04 -2.24 5.19; Cu -5.54 0.24 -2.54; O -4.63 2.82 2.97; Al 0.04 -0.01 6.24; Cu -2.97 3.16 -4.65; Cu -4.27 0.97 -4.61; O -3.47 1.77 5.19; O 0.25 -3.92 5.18; O 3.32 2.14 5.18; Al 5.08 -1.46 3.88; O 4.12 -0.42 5.18; Cu 5.84 -1.97 -2.52; Cu 4.59 -1.23 -4.70; Cu 0.76 -0.45 -6.63; O -6.17 2.52 0.75; Al -5.03 1.46 4.33; Cu -0.49 1.73 -6.65; Cu -1.75 -0.45 -6.66; Al -2.49 0.73 6.48; Al 1.93 1.82 6.46; Al 0.67 -2.57 6.48; O -6.41 1.14 2.97; Cu 2.02 1.73 -6.66; Cu -0.49 -2.63 -6.67; Cu 2.05 -2.64 -6.69; Cu 3.30 -0.46 -6.71; O 0.49 1.37 7.38; Cu -3.02 1.72 -6.67; O 4.67 -2.82 5.18; O -1.37 -0.30 7.40; O 0.99 -1.10 7.42; Al -4.39 -1.10 6.24; Al -3.13 3.28 6.25; Cu 0.77 3.93 -6.67; Cu -4.29 -0.46 -6.68; O -2.15 2.20 7.39; O 3.04 0.80 7.38; O -0.77 -3.02 7.40; Al 5.08 -1.46 6.47; Al -0.58 2.55 7.94; Al -1.86 -1.83 7.94; O 6.47 -1.15 5.18; Al 2.56 -0.73 7.94; O 2.26 3.29 7.38; O -3.92 0.27 7.42; O 1.78 -3.60 7.39; O 3.64 -1.91 7.39; Cu 4.58 -2.66 -6.71; Cu -0.52 0.29 -8.73; Cu -5.55 1.73 -6.71; Cu 5.83 -0.45 -6.71; Cu 2.00 0.29 -8.74; Cu 0.75 -1.89 -8.74; Cu 0.74 2.48 -8.73; Cu -1.78 -1.89 -8.75; O 5.41 0.01 7.40; Cu -1.78 2.48 -8.75; Cu -3.05 0.29 -8.75; Al -5.03 1.44 7.94; Cu 3.28 -1.90 -8.77; Cu -0.52 -4.08 -8.75; Cu 4.54 0.29 -8.76; O 6.20 -2.47 7.42; Cu -0.64 0.35 10.01; Al -7.56 2.18 6.25; Cu -4.30 2.48 -8.75; Cu 0.68 -1.78 10.01; Cu -5.58 0.29 -8.75; Cu 1.98 0.37 10.22; Cu -3.18 0.34 10.01; Cu 0.65 2.50 10.22; Cu -1.87 2.53 10.16; Cu -1.86 -1.83 10.34; Cu 5.81 -1.90 -8.77; Cu -0.58 -3.98 10.01; Cu 3.22 -1.83 10.16; Cu 0.72 1.04 -10.80; Cu -0.54 -1.14 -10.82; Cu 4.49 0.33 10.01; Cu -1.81 1.05 -10.80; Cu 1.99 -1.14 -10.83; Cu -3.07 -1.15 -10.83; Cu -0.53 3.23 -10.84; Cu 0.74 -3.33 -10.80; Cu 3.25 1.04 -10.81; Cu -4.40 2.57 10.16; Cu 1.99 3.24 -10.80; Cu -1.80 -3.33 -10.83; Cu -5.68 0.39 10.22; Cu 5.76 -1.87 10.01; Cu -3.06 3.23 -10.83; Cu -4.34 1.03 -10.83; Cu 4.51 -1.16 -10.82; Cu 0.67 -0.40 12.16; Cu -0.57 1.77 12.20; Cu -1.84 -0.35 12.21; Cu -0.52 -2.59 12.19; Cu 1.96 1.80 12.24; Cu 1.97 -2.57 12.18; Cu 3.25 -0.39 12.20; Cu -3.11 1.79 12.17; Cu 0.71 4.01 12.16; Cu -4.34 -0.42 12.15; Cu 4.50 -2.59 12.17; Cu 5.73 -0.43 12.20; Cu -5.64 1.81 12.21"}, "notes_on_the_results": {"doubts": ["A form at the interface that relaxed about 2.5 eV lower isn't counted, since in it the materials mixed."]}, "run_times": ["relaxations with the learned potential PET-MAD, which propose the guest's sites, 4 runs (108 to 175 atoms): 211 to 1,207 s each on 16 vCPUs (AMD EPYC, Intel Xeon).", "r²SCAN relaxation, 6 runs (108 to 175 atoms): 102 to 496 s each on 8 vCPUs (AMD EPYC, Intel Xeon).", "r²SCAN single point, with a search for lower electronic states, in the DFT code, 2 runs (108 to 175 atoms): 44 to 92 s each on one H200.", "r²SCAN single point, with a search for lower electronic states, in the DFT code, 11 runs (108 to 176 atoms): 558 to 1,829 s each on 16 vCPUs (AMD EPYC, AMD EPYC 9755, Intel Xeon).", "PBEsol stresses of the perfect crystal, for its lattice, in the DFT code (1 atoms): 4 s on 16 vCPUs (AMD EPYC).", "PBEsol single point, with a search for lower electronic states, in the DFT code, 2 runs (109 to 175 atoms): 419 to 729 s each on 16 vCPUs (AMD EPYC 9755, Intel Xeon).", "PBEsol single point, with a search for lower electronic states, in the DFT code, 3 runs (108 to 175 atoms): 24 to 65 s each on one H200.", "RPBE stresses of the perfect crystal, for its lattice, in the DFT code (1 atoms): 5 s on 16 vCPUs (AMD EPYC).", "RPBE single point, with a search for lower electronic states, in the DFT code, 2 runs (109 to 175 atoms): 393 to 788 s each on 16 vCPUs (Intel Xeon).", "RPBE single point, with a search for lower electronic states, in the DFT code, 2 runs (108 to 175 atoms): 30 to 33 s each on one H200.", "r²SCAN relaxation, 33 runs (175 to 176 atoms): 258 to 1,361 s each on 16 vCPUs (AMD EPYC, AMD EPYC 9755, Intel Xeon, Intel Xeon 6975P-C).", "r²SCAN relaxation (175 atoms): 19 s on one H200.", "r²SCAN single point, with a search for lower electronic states, in the DFT code, 4 runs (175 atoms): 86 to 91 s each on one H100.", "PBEsol single point, with a search for lower electronic states, in the DFT code, 4 runs (175 atoms): 53 to 58 s each on one H100.", "RPBE single point, with a search for lower electronic states, in the DFT code, 5 runs (175 atoms): 53 to 66 s each on one H100."]}